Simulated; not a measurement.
{"formula": "BaP4Te2", "space_group": "Pnma", "property": "lattice thermal conductivity", "of": {"temperature_K": 300}, "method": {"name": "the phonons' Boltzmann equation with three-phonon, four-phonon and isotope scattering, and wave-like tunnelling between branches, on forces from r²SCAN+rVV10", "program": "The DFT code, phono3py 4.13 and FourPhonon 1.3, with our own scripts for the force constants", "known_error": "In our test of r²SCAN near 300 K on 44 crystals that are bonded in three dimensions, it lay typically 13% above single crystals' measured values and 50% above polycrystals', and one in ten was off by a factor of 2."}, "notes": ["The conductivity is a mean over directions, for the perfect lattice as it is at 0 K, whether or not that survives to this temperature.", "The force constants were fitted to the forces in 50 randomly displaced supercells, with Born charges found by perturbation theory with r²SCAN.", "The strongest bonds set the cubic forces' share, which says little of a loosely held atom.", "The carriers' medians are weighted by the heat that each mode carries, and that of the free path needn't be the product of the other two. These medians follow whichever modes still carry the heat, so more scattering can raise them.", "The carriers' speed along a direction is only its part that way, and the figures that name no direction are of the mean.", "Branches are counted from the lowest at each wavevector.", "The phonons' mesh has 189 wavevectors, and a listed mode's share of the heat is that of all its equivalent wavevectors together. The modes nearest Γ also stand for the longer waves that the mesh misses, so their shares, and those of the lowest frequencies, depend on the mesh.", "Tunnelling between branches is in the conductivity, and is left out of the shares of the heat and of the medians.", "The grains' walls are taken to scatter every phonon. The values by axis within one grain have the bulk crystal's tunnelling.", "An element's sites are numbered in the order in which the structure lists them.", "Wavevectors q are in the reciprocal axes of the conventional cell.", "The values leave out spin–orbit coupling.", "The remaining notes are on the crystal's structure and ground state.", "The gap in r²SCAN+rVV10 is typically 20 to 30% too narrow, by our tests."], "values": {"conductivity_W_per_m_K": 2.2, "conductivity_by_axis_W_per_m_K": {"a": 0.91, "b": 4.9, "c": 0.94}, "isotopically_pure_conductivity_W_per_m_K": 2.3, "conductivity_in_100_nm_grains_W_per_m_K": 1.9, "conductivity_by_axis_within_one_100_nm_grain_W_per_m_K": {"a": 0.75, "b": 4.1, "c": 0.72}, "frequency_below_which_heat_is_carried_in_100_nm_grains_cm-1": {"50%": 85, "90%": 188}, "percent_of_heat_by_the_lowest_three_branches_in_100_nm_grains": 25, "lattice_thermal_diffusivity_mm2_per_s": 1.6, "isochoric_heat_capacity_MJ_per_m3_K": 1.36, "heat_carriers": {"median_free_path_nm": 18, "median_speed_km_per_s": 1.9, "median_lifetime_ps": 9.0, "percent_of_heat_capacity_that_carries_half_the_heat": 3.2}, "heat_carriers_along_the_best_direction": {"median_speed_km_per_s": 2.2, "median_lifetime_ps": 6.4, "percent_of_heat_capacity_that_carries_half_the_heat": 2.3}, "heat_carriers_along_the_worst_direction": {"median_speed_km_per_s": 1.1, "median_lifetime_ps": 12, "percent_of_heat_capacity_that_carries_half_the_heat": 0.7}, "frequency_below_which_heat_is_carried_cm-1": {"50%": 66, "90%": 188}, "percent_of_heat_by_frequency_cm-1": {"0 to 25": 11, "25 to 50": 32, "50 to 75": 10, "75 to 100": 6, "100 to 125": 8, "125 to 150": 7, "150 to 175": 9, "175 to 200": 10, "200 to 225": 1, "225 to 250": 1, "over 250": 4}, "percent_of_heat_by_branch": {"1": 11, "2": 10, "3": 9, "4": 6, "5": 5, "6": 2, "7 to 84": 57}, "modes_that_carry_the_most_heat": [{"branch": 3, "at": "q = (0, 1/9, 1/7)", "equivalent_wavevectors": 4, "frequency_cm-1": 32, "speed_km_per_s": 3.4, "lifetime_ps": 25, "percent_of_heat": 2.4}, {"branch": 3, "at": "q = (0, 1/9, 0)", "equivalent_wavevectors": 2, "frequency_cm-1": 27, "speed_km_per_s": 3.9, "lifetime_ps": 32, "percent_of_heat": 2.0}, {"branch": 5, "at": "q = (1/3, 1/9, 1/7)", "equivalent_wavevectors": 8, "frequency_cm-1": 38, "speed_km_per_s": 2.8, "lifetime_ps": 15, "percent_of_heat": 1.9}, {"branch": 4, "at": "q = (1/3, 1/9, 0)", "equivalent_wavevectors": 4, "frequency_cm-1": 34, "speed_km_per_s": 3.4, "lifetime_ps": 16, "percent_of_heat": 1.7}, {"branch": 1, "at": "q = (0, 1/9, 0)", "equivalent_wavevectors": 2, "frequency_cm-1": 11, "speed_km_per_s": 2.0, "lifetime_ps": 64, "percent_of_heat": 1.1}, {"branch": 2, "at": "q = (0, 0, 1/7)", "equivalent_wavevectors": 2, "frequency_cm-1": 14, "speed_km_per_s": 2.0, "lifetime_ps": 47, "percent_of_heat": 1.0}, {"branch": 45, "at": "q = (1/3, 2/9, 3/7)", "equivalent_wavevectors": 8, "frequency_cm-1": 167, "speed_km_per_s": 3.7, "lifetime_ps": 6.1, "percent_of_heat": 1.0}, {"branch": 44, "at": "q = (1/3, 2/9, 1/7)", "equivalent_wavevectors": 8, "frequency_cm-1": 167, "speed_km_per_s": 4.0, "lifetime_ps": 4.9, "percent_of_heat": 0.9}], "heat_capacity_weighted_anharmonic_linewidth_percent_of_frequency": 0.97, "cubic_forces_at_classical_thermal_displacements_percent_of_harmonic": 17, "four_phonon_percent_of_heat_carrying_phonons_scattering": 12, "tunnelling_percent_of_conductivity": 7}, "structure": {"cell": {"a": 16.564, "b": 6.498, "c": 7.095}, "sites": [["Ba", "4c", 0.1621, 0.25, 0.1003], ["P", "4c", 0.0967, 0.25, 0.6659], ["P", "4c", 0.3785, 0.25, 0.1206], ["P", "8d", 0.0651, 0.0063, 0.4619], ["Te", "4c", 0.2473, 0.25, 0.5952], ["Te", "4c", 0.4373, 0.25, 0.4404]], "relaxed_in": "r²SCAN+rVV10", "starting_structure": "a measured one from the Crystallography Open Database"}, "ground_state": {"method": "r²SCAN+rVV10", "program": "dft", "energy_above_hull_meV_per_atom": 0, "magnetic_order": "none"}, "notes_on_the_results": {"notes": ["The conductivity would be 17% higher without four-phonon scattering, and 1% lower in the relaxation-time approximation.", "Our own correction for the longest sound waves, which phono3py's mesh samples poorly, gives 7% of the conductivity.", "Tunnelling isn't calculated again for the mean values without four-phonon scattering, with one isotope of each element and in grains, but is held at 0.15 W/(m K).", "By the fitted force constants, the lowest optical mode at Γ is 27 cm⁻¹, moving the atoms mostly along c, with 37% of its kinetic energy on Te (36% on Te2), 32% on Ba and 31% on P (16% on P3); and the lowest mode of the waves that double the cell, at q = (1/2, 0, 0), is 16 cm⁻¹, moving the atoms mostly along c, with 48% of its kinetic energy on Te (26% on Te2 and 23% on Te1), 27% on Ba and 25% on P (12% on P3). Under 40 cm⁻¹ the fit can be off by tens of cm⁻¹, and can hide a weak instability.", "A separate calculation of its harmonic spectrum, by frozen waves, found no imaginary mode at its own wavevectors."]}, "run_times": {"this_property": ["Drawing of randomly displaced supercells: 2 s on 4 vCPUs (AMD EPYC).", "r²SCAN+rVV10 single point, 54 runs: from 17 s (84 atoms, 3 k-points) to 99 s (140 atoms, 8 k-points) on 16 vCPUs (AMD EPYC), summing to 32 min.", "r²SCAN DFPT permittivity and Born charges with their ground state (28 atoms, 32 k-points, further k-points of its own for the field's response): 3.5 min on 16 vCPUs (AMD EPYC).", "phono3py and FourPhonon, phonon Boltzmann transport with three-phonon scattering and randomly sampled four-phonon processes, after a fit of force constants to given forces (28 atoms, 189 three-phonon q-points): 5.0 min on 16 vCPUs (AMD EPYC).", "Together these used 11 vCPU-hours."]}}